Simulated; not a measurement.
{"formula": "Nd3Te4", "space_group": "I-43d", "property": "the band gap in LAK, TASK, mTASK or HLE17, semilocal stand-ins for a hybrid", "method": {"name": "a meta-GGA made for gaps, starting from the crystal as relaxed in r²SCAN+rVV10", "program": "VASP 6.6.1", "settings": {"functional": "TASK"}, "run_in": "TASK", "in_general": "Each meta-GGA is self-consistent on the ground state's structure and magnetic order, without spin–orbit coupling. Against measured gaps, our mean signed errors for s–p semiconductors and for insulators over 4.5 eV were: TASK +0.1 and −0.5 eV, mTASK +0.4 and +0.5, LAK −0.2 and −2.4, HLE17 −0.3 and −1.7, and r²SCAN −0.6 and −2.5. All were low for oxides with empty d shells, and TASK averaged −0.7 in oxides and fluorides. VASP gives the levels, and our own scripts find the band edges. Any check in GPAW calls Libxc through a wrapper of our own for LAK and HLE17, and makes some of its PAW files afresh.", "caveats": ["Our PAW files hold the 4f electrons of Nd in the core, as those of a trivalent ion, so its 4f moments and levels are left out unless a method treats that shell by name."]}, "structure": {"cell": {"a": 9.501}, "sites": [["Nd", "12a", 0.375, 0, 0.25], ["Te", "16c", 0.0743, 0.0743, 0.0743]], "relaxed_in": "r²SCAN+rVV10", "starting_structure": "a measured one from the Crystallography Open Database"}, "values": {"band_gap_in_TASK_in_eV": 0, "excess_of_the_least_direct_gap_over_the_band_gap_in_TASK_in_eV": null}, "notes_on_the_results": {"notes": ["Band gap in TASK, by VASP, on the structure that r²SCAN+rVV10 gave: none, so it is a metal.", "Band gap in r²SCAN+rVV10 itself, by our DFT code in the ground state: none, so it is a metal."]}, "run_times": {"this_calculation": ["VASP, TASK ground state and band-edge search (14 atoms, 4×4×4 k-mesh): 4.5 min on 16 vCPUs (Intel Xeon)."]}}